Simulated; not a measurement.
{"formula": "Cs2Tl2IrO4", "space_group": "C2/m", "property": "altermagnetism and spin splitting", "method": {"name": "r²SCAN+rVV10", "program": "dft", "known_error": "Its classing of a given order agreed with a second analysis for all 137 antiferromagnets in our tests, so it is as sure as the calculated order and structure."}, "notes": ["In the calculated order, spins are opposed in all of the Ir–Ir pairs at 6.24 Å and in none at 6.37 Å. The real crystal's pattern can be another.", "The values leave out spin–orbit coupling.", "The remaining notes are on the crystal's structure and ground state.", "Without a U, the gap in r²SCAN+rVV10 of a compound with moments on an open d shell can be several times too narrow.", "With spin–orbit coupling a gap in r²SCAN+rVV10 is usually too narrow, so it needn't be nearer the real one than the gap without.", "The magnetic orders were compared without spin–orbit coupling, which is strong on Ir, and can change which is lowest.", "r²SCAN+rVV10 can choose the wrong magnetic order, or give one to a crystal that really has none."], "values": {"is_altermagnet": false, "largest_spin_moment_within_a_sphere_μB": 1.12}, "structure": {"cell": {"a": 10.739, "b": 6.369, "c": 6.698, "beta": 118.22}, "sites": [["Cs", "4i", 0.3853, 0, 0.161], ["Tl", "4i", 0.1723, 0, 0.5523], ["Ir", "2a", 0, 0, 0], ["O", "8j", 0.1151, 0.2088, 0.2119]], "relaxed_in": "r²SCAN+rVV10", "starting_structure": "a calculated one, made by putting other elements into a structure from the Materials Project or the Crystallography Open Database and relaxing it with the learned potential PET-OMat"}, "ground_state": {"method": "r²SCAN+rVV10", "program": "dft", "energy_above_hull_meV_per_atom": 51, "magnetic_order": "antiferromagnetic"}, "notes_on_the_results": {"notes": ["It isn't an altermagnet, since a translation takes one spin's atoms to the other's, which makes the two spins' bands the same at every k-point. None of the orders that were searched is one."]}}